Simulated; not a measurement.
{"reaction": "[ZnCl2]2 → 2 ZnCl2", "what": "Splitting the dimer of zinc dichloride, in the gas", "about": "Each species is calculated as one uncharged molecule in vacuum, in its lowest form found, whatever its form in a real solid, liquid or vapour. Molecules are chosen to fill series, and some have never been made.", "series": ["Splitting the dimer of MCl2, in the gas", "Splitting the dimer of ZnClZ, in the gas", "Splitting the dimer of ZnZ2, in the gas"], "method": {"program": "The DFT code, in Gaussian basis sets, with all electrons and scalar relativity (X2C).", "structures": "Shapes, conformers and spins were searched with the learned potential OrbMol-v2. The lowest few of each spin were then relaxed in PBE0-D3(BJ), which also gave the harmonic vibrations. That used x2c-TZVPPall on C and H, and the energies' basis on other atoms.", "energies": "Single points on those structures, each with a search for lower electronic states, in x2c-TZVPPall (quadruple zeta from K on) with added diffuse functions, and with no counterpoise correction. Open shells are unrestricted, and so is a singlet where that lowers it. Each species has the spin that is lowest in ωB97M-V, which is the main method. ωB97M(2) is a double hybrid.", "CCSD(T)": "On restricted Hartree–Fock orbitals, in x2c-TZVPPall, plus MP2's change on going to x2c-QZVPPall with added diffuse functions. Hf to Hg instead have cc-pwCVTZ-PP and cc-pwCVQZ-PP, with core potentials. The valence is correlated, with any shells just under it, and the rest is frozen. It isn't extrapolated to a complete basis.", "thermal_terms": "An ideal gas at 1 bar, of rigid rotors with PBE0-D3(BJ)'s unscaled harmonic vibrations. The entropy of modes under about 100 cm⁻¹ is damped by Grimme's formula. Only one conformer counts, so entropies and free energies of floppy molecules are rough. All the methods share these terms, and the spin–orbit shift.", "charges_and_bond_orders": "Intrinsic charges and spin populations come from the DFT code's own form of intrinsic atomic orbitals, and bond orders are Wiberg–Mayer indices in similar orbitals.", "spin_orbit_coupling": "Only degenerate radicals' first-order lowering is counted, from their PBE0 orbitals, or for a free atom from the DFT code's built-in PBE atom."}, "check_against_measurements": "This reaction counts as unchecked, as the check had too few cases like it. On 20 measured enthalpies of splitting dimers (halides of Li, Na, K, Al, Ga, In, Sn and Fe, and Al2Me6), ωB97M-V is off by a mean of 5 kJ/mol (3.1%), and passes the marks that were set beforehand.", "check_of_the_search": "Of 139 random reactions that were searched again, with 2.5 times the effort and other random starts, 0 of 263 species and 2 of 32 saddles came out over 4 kJ/mol lower. The largest fall in a barrier was 41 kJ/mol (13%). The reaction enthalpies moved by a mean of 0.1 kJ/mol (0.04%). That leaves out 1 whose repeat hadn't ended.", "products_less_reactants": {"enthalpy_at_298_K_kJ_per_mol": {"ωB97M-V": 84.8, "PBE0-D3(BJ)": 87.0, "r²SCAN-D4": 90.2, "ωB97M(2)": 85.1, "CCSD(T)": 89.3}, "agreement": "The 5 values agree on its sign. They span 5 kJ/mol, or 6% of ωB97M-V's.", "its_parts_kJ_per_mol": {"ωB97M-V electronic energy": 86.9, "spin–orbit shift": 0.0, "PBE0-D3(BJ) zero-point energy": -1.5, "heating to 298 K": -0.5}, "PBE0-D3(BJ)_entropy_at_298_K_J_per_mol_K": 132, "ωB97M-V_Gibbs_energy_at_1_bar_kJ_per_mol": {"298 K": 45, "500 K": 17, "700 K": -12}, "D3(BJ)_dispersion's_part_of_PBE0's_value_kJ_per_mol": 12.6}, "ceilings_on_the_rate": {"method": "A rough ceiling, as no path was searched: the equilibrium constant, times the rate at which the two products would rejoin if every collision of hard spheres 5 Å across did so, and at most kT/h. A barrier to rejoining, a change of spin or the need to line up makes the real rate lower, perhaps by powers of ten. It's the forward rate alone, in the high-pressure limit, so a small molecule at a reactor's pressure can be far slower, and a surface far faster. The rates aren't checked against measurements, and an error of 10 kJ/mol changes one 8-fold at 300 °C. The methods share their entropies, whose error can be tenfold too, and isn't in the spread.", "200 °C": {"log10_of_the_rate_per_s": {"ωB97M-V": 7.1, "PBE0-D3(BJ)": 6.9, "r²SCAN-D4": 6.5, "ωB97M(2)": 7.1, "CCSD(T)": 6.6}, "spread_across_methods_in_powers_of_ten": 0.6, "in_ωB97M-V": {"set_by": "the products' parting", "ΔH_kJ_per_mol": 83, "log10_of_the_prefactor_of_exp(−ΔH/RT)_per_s": 16.3}}, "300 °C": {"log10_of_the_rate_per_s": {"ωB97M-V": 8.7, "PBE0-D3(BJ)": 8.5, "r²SCAN-D4": 8.3, "ωB97M(2)": 8.7, "CCSD(T)": 8.3}, "spread_across_methods_in_powers_of_ten": 0.5, "in_ωB97M-V": {"set_by": "the products' parting", "ΔH_kJ_per_mol": 82, "log10_of_the_prefactor_of_exp(−ΔH/RT)_per_s": 16.3}}, "400 °C": {"log10_of_the_rate_per_s": {"ωB97M-V": 9.9, "PBE0-D3(BJ)": 9.7, "r²SCAN-D4": 9.5, "ωB97M(2)": 9.9, "CCSD(T)": 9.6}, "spread_across_methods_in_powers_of_ten": 0.4, "in_ωB97M-V": {"set_by": "the products' parting", "ΔH_kJ_per_mol": 81, "log10_of_the_prefactor_of_exp(−ΔH/RT)_per_s": 16.2}}}, "species": [{"species": "[ZnCl2]2", "name": "zinc dichloride dimer", "formula": "Cl4Zn2", "spin": "singlet", "starts_relaxed": {"by the learned potential": 40, "by DFT, until clearly higher": 3}, "in_PBE0-D3(BJ)": {"bonds_to_the_centre": [{"ligand": "Cl", "count": 2, "binds": "bridging", "distances_Å": {"Zn–Cl": [2.278, 2.279]}, "sum_of_those_bonds'_orders": 0.52, "ligand's_intrinsic_charge_e": -0.68}, {"ligand": "Cl", "count": 2, "distances_Å": {"Zn–Cl": 2.091}, "bond_order": 0.5, "relaxed_force_constant_N_per_m": 251, "ligand's_intrinsic_charge_e": -0.69}], "angles_degrees": {"Cl–Zn–Cl": [94, 133]}, "distance_between_the_centres_Å": 3.105, "bond_order_between_the_centres": 0.0, "centre's_charge_e": {"intrinsic": 1.36, "Bader": 1.15}, "dipole_moment_D": 0.0, "highest_filled_level_eV": -8.93, "orbital_gap_eV": 7.01, "zero_point_energy_kJ_per_mol": 14.7, "entropy_at_298_K_J_per_mol_K": 416, "strongest_harmonic_infrared_bands_[cm⁻¹,km/mol]": [[125, 16], [266, 37], [294, 63], [434, 153]], "atoms_Å": "Zn 0.000 0.000 0.000; Cl 1.009 -1.997 0.431; Cl -1.819 0.837 0.604; Zn 2.701 -1.243 -0.895; Cl 1.691 0.755 -1.325; Cl 4.521 -2.080 -1.498"}}, {"species": "ZnCl2", "name": "zinc dichloride", "formula": "Cl2Zn", "spin": "singlet", "starts_relaxed": {"by the learned potential": 8, "by DFT, until clearly higher": 3}, "in_PBE0-D3(BJ)": {"bonds_to_the_centre": [{"ligand": "Cl", "count": 2, "distances_Å": {"Zn–Cl": 2.066}, "bond_order": 0.51, "relaxed_force_constant_N_per_m": 273, "ligand's_intrinsic_charge_e": -0.67}], "angles_degrees": {"Cl–Zn–Cl": [180]}, "centre's_charge_e": {"intrinsic": 1.34, "Bader": 1.11}, "dipole_moment_D": 0.0, "highest_filled_level_eV": -9.17, "orbital_gap_eV": 7.49, "zero_point_energy_kJ_per_mol": 6.6, "entropy_at_298_K_J_per_mol_K": 274, "strongest_harmonic_infrared_bands_[cm⁻¹,km/mol]": [[109, 24], [519, 76]], "atoms_Å": "Zn 0.000 0.000 0.000; Cl 1.932 -0.176 0.710; Cl -1.933 0.175 -0.709"}}], "notes_on_the_results": {"remarks": ["The dimer is bridged by 2 Cl."]}, "run_times": ["search over shapes, conformers and spins, with the learned potential OrbMol-v2, 2 runs (3 to 6 atoms): 10 to 53 s each on 4 vCPUs (AMD EPYC, Intel Xeon).", "PBE0-D3(BJ) relaxations and vibrations, in the DFT code, 2 runs (3 to 6 atoms): 43 to 384 s each on 4 vCPUs (AMD EPYC).", "single points in four functionals, with PBE0's charges and bond orders, in the DFT code, 2 runs (3 to 6 atoms): 15 to 49 s each on 4 vCPUs (AMD EPYC).", "CCSD(T) in a triple-zeta basis, and MP2 in a quadruple-zeta one, in the DFT code (6 atoms): 98 s on 16 vCPUs (AMD EPYC).", "CCSD(T) in a triple-zeta basis, and MP2 in a quadruple-zeta one, in the DFT code (3 atoms): 9 s on 4 vCPUs (AMD EPYC)."]}